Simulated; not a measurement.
{"formula": "LaVO4", "space_group": "P2_1/c", "property": "a calculation that gave no result", "of": "the optical frequencies, with the atoms that move in each", "method": {"name": "lattice dynamics at Γ, starting from the crystal as relaxed in LAK", "program": "VASP 6.6.1", "in_general": "The harmonic frequencies at the zone centre of the primitive cell are calculated in the ground state's own method and magnetic order, for a metal or an insulator. They leave out the longitudinal shift, anharmonicity and the rest of the zone, so they can't show that a crystal is stable. Against 15 or more crystals' measurements, r²SCAN's and HSE06's highest frequency was typically 2 or 3% off, more if soft. Our DFT code gives the force constants, or VASP the forces on displaced atoms, from which our own scripts take them. The scripts impose the crystal's symmetry and the acoustic sum rule, and find the modes."}, "notes": ["Its times may leave out other runs that it had begun."], "structure": {"cell": {"a": 6.799, "b": 7.348, "c": 8.48, "beta": 125.86}, "sites": [["La", "4e", 0.1761, 0.1558, 0.2773], ["V", "4e", 0.3148, 0.6637, 0.2], ["O", "4e", 0.1145, 0.657, 0.6149], ["O", "4e", 0.1812, 0.0016, 0.7539], ["O", "4e", 0.3435, 0.6034, 0.0206], ["O", "4e", 0.3914, 0.2185, 0.1169]], "relaxed_in": "LAK", "starting_structure": "a measured one from the Crystallography Open Database"}, "notes_on_the_results": {"notes": ["VASP's energy converged, but its forces still moved by over 0.0005 eV/Å between restarts, which our script counted as an unconverged SCF. That test of ours is probably too strict here."]}, "run_times": {"this_calculation": ["VASP, LAK forces in one displaced cell for Γ phonons, with its SCF unconverged (24 atoms, 30 k-points): 16 min on 16 vCPUs (AMD EPYC)."]}}